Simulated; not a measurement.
{"formula": "LaYRu2Ga2", "space_group": "P-3m1", "property": "Bader charges", "method": {"name": "r²SCAN, with Bader's analysis of the density", "program": "our DFT code", "known_error": "In our tests on over 100 crystals, our DFT code's and VASP's mean charges of an element differed by 0.01 e in the median, and by about 0.3 e at most, in perchlorates, where our DFT code's match a calculation with all the electrons."}, "notes": ["A Bader charge is not an oxidation state: in a salt it's usually smaller, and in an alloy it also counts how the atoms share the space.", "Our own script averages the atoms' charges, and gives any maximum of the density on a bond between two like atoms of a non-metal or metalloid to those atoms.", "Electrons between the atoms, as in an electride, count as an atom's unless the density has a maximum there."], "values": {"mean_charges_e": {"La": 1.46, "Y": 1.67, "Ru": -1.29, "Ga": -0.27}, "mean_basin_volumes_Å3": {"La": 22.4, "Y": 15.2, "Ru": 25.5, "Ga": 18.5}}, "structure": {"cell": {"a": 4.289, "c": 7.882}, "sites": [["La", "1a", 0, 0, 0], ["Y", "1b", 0, 0, 0.5], ["Ru", "2d", "1/3", "2/3", 0.2645], ["Ga", "2d", "1/3", "2/3", 0.7263]], "relaxed_in": "r²SCAN", "starting_structure": "a calculated one from the Alexandria database"}, "ground_state": {"method": "r²SCAN", "program": "our DFT code", "energy_above_hull_meV_per_atom": 116, "magnetic_order": "none"}, "run_times": {"this_property": ["Our DFT code, r²SCAN single point with Bader charges (6 atoms, 972 k-points): 26 s on 4 vCPUs (Intel Xeon)."]}}